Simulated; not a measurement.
{"formula": "Au2AsTe", "space_group": "Cm", "property": "orbital make-up of the electronic states", "method": {"name": "r²SCAN+rVV10, with Löwdin's projections of the states", "program": "our DFT code", "known_error": "In our tests on 61 crystals, our DFT code and VASP agreed within 0.05 eV on a centre and 1 point on a share nine times in ten, but another choice of orbitals often changes a share by 10 to 60% of itself, and typically moves a centre by 0.1 eV, or by 0.3 for an early metal's d and 0.7 for a metal's p."}, "notes": ["Our DFT code projects the states on free atoms' orbitals, made orthogonal by Löwdin's method, and our own script averages over energy, so counts and shares are approximate.", "A shell's centre is the mean energy of the middle 80% of its filled states, over all its element's atoms, and its marks are the means around their 10% and 90% points. Its count includes its share of the bonds, so a formally empty shell has one too.", "Energies are from the Fermi level, and states are counted down to −12 eV, or −17 for As 4s, As 4p, Te 5s and Te 5p. A shell may have gaps between its marks, so its centre is a mean and needn't be a level. Weight in a distant band can pull a mark far out, and the centre too.", "Densities of states are of both spins, and are converged to about 5%, except beside narrow peaks and in dips. Those at the Fermi level are averaged over about 0.1 eV, so beside a steep edge they take in its tail.", "The rest of the states lies in shells that aren't named, such as most elements' outer s, or in no orbital, as between the atoms. Most metals' empty p shells aren't projected on, so their neighbours' counts and shares take in part of that weight.", "These states are calculated without spin–orbit coupling, which would split Au 5d and Te 5p."], "structure": {"cell": {"a": 7.815, "b": 4.171, "c": 6.46, "beta": 116.73}, "sites": [["Au", "2a", 0, 0, 0], ["Au", "2a", 0.2796, 0, 0.7646], ["As", "2a", 0.606, 0, 0.5795], ["Te", "2a", 0.7108, 0, 0.2457]], "relaxed_in": "r²SCAN+rVV10", "starting_structure": "a calculated one from the Alexandria database"}, "values": {"filled_shells": {"Au 5d": {"electrons_per_atom": 9.6, "centre_eV": -4.22, "lower_mark_eV": -5.9, "upper_mark_eV": -2.6}, "As 4s": {"electrons_per_atom": 1.8, "centre_eV": -10.61, "lower_mark_eV": -12.9, "upper_mark_eV": -3.5}, "As 4p": {"electrons_per_atom": 3.5, "centre_eV": -3.25, "lower_mark_eV": -6.8, "upper_mark_eV": -0.6}, "Te 5s": {"electrons_per_atom": 1.9, "centre_eV": -11.45, "lower_mark_eV": -13.0, "upper_mark_eV": -5.8}, "Te 5p": {"electrons_per_atom": 4.1, "centre_eV": -3.23, "lower_mark_eV": -6.5, "upper_mark_eV": -0.6}}, "states_at_the_fermi_level_per_eV_per_atom": 0.31, "mean_states_per_eV_per_atom_in_ranges_from_the_fermi_level": {"−1.5 to 0 eV": 0.52, "−0.3 to 0 eV": 0.36, "0 to 0.3 eV": 0.22, "0 to 1.5 eV": 0.2}, "shares_at_the_fermi_level_percent": {"Te 5p": 41, "As 4p": 29, "Au 5d": 15, "As 4s": 2, "Te 5s": 1, "the rest": 12}, "states_at_the_fermi_level_per_eV_per_atom_of_its_element": {"Au 5d": 0.095, "As 4s": 0.023, "As 4p": 0.36, "Te 5s": 0.008, "Te 5p": 0.5}}, "ground_state": {"method": "r²SCAN+rVV10", "program": "our DFT code", "energy_above_hull_meV_per_atom": 87, "magnetic_order": "none"}, "notes_on_the_results": {"notes": ["Within 1.5 eV of the Fermi level the density of states, per eV and atom and averaged over about 0.1 eV, is highest (0.73) at the lower end of that range. Within 1.5 eV of the Fermi level it is lowest (0.16) at +0.40 eV."]}, "run_times": {"this_property": ["Our DFT code, r²SCAN+rVV10 single point with density of states (4 atoms, 10×10×10 k-mesh, 18×18×18 k-mesh for the density of states): 60 s on 16 vCPUs (AMD EPYC)."]}}